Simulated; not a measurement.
{"material": "amorphous B₆₈Y₁₇P₁₅ oxide", "nominal_atomic_percent": {"B": 25.66, "O": 62.26, "P": 5.66, "Y": 6.42}, "how_its_cells_were_made": "The learned potential PET-MAD-S 1.6 cooled 6 melts of about 101 atoms (starting temperature 2800 to 3200 K) at 76 to 88 K/ps, with its pressure corrected to DFT's, to 45% of their starting temperature, and then to 300 K in a few ps. VASP, in r²SCAN+rVV10 without spin, then relaxed each glass's atoms and volume at 0 K. Springs kept the hot anions from pairing. So fast a quench leaves more disorder than a real glass has, and the composition may really crystallise or unmix.", "cell": "Number 5 of 6. One cell's values scatter about the glass's.", "atoms_in_the_cell": {"B": 26, "O": 63, "P": 6, "Y": 6}, "structure": {"method": "A learned potential's quench, last relaxed in r²SCAN+rVV10 by our DFT code.", "cubic_cell_side_angstrom": 10.63, "positions_angstrom": {"B": [[1.53, 5.34, 1.58], [7.36, 5.17, 3.56], [2.27, 10.13, 6.56], [5.99, 6.66, 0.46], [0.05, 6.02, 8.61], [5.05, 0.04, 2.29], [6.01, 2.11, 5.9], [2.57, 7.31, 2.67], [3.07, 8.29, 7.93], [5.39, 4.2, 0.07], [5.47, 1.6, 10.63], [3.41, 4.19, 8.94], [5.65, 10.51, 4.81], [1.84, 10.33, 10.13], [3.37, 3.75, 4.68], [2.58, 1.68, 5.43], [3.1, 9.36, 1.46], [8.9, 0.28, 4.12], [5.57, 4.38, 4.79], [4.36, 7.85, 9.81], [2.18, 8.24, 4.9], [2.4, 6.21, 7.63], [2.8, 2.08, 3.14], [3.08, 1.75, 9.47], [10.0, 6.48, 2.11], [7.59, 6.97, 2.24]], "O": [[4.23, 4.69, 5.09], [2.53, 9.44, 5.35], [6.44, 2.78, 7.04], [7.2, 4.89, 8.19], [8.34, 4.26, 3.41], [10.32, 7.02, 3.31], [7.58, 6.58, 3.57], [1.87, 4.11, 1.06], [5.78, 2.87, 4.78], [9.74, 6.92, 9.06], [0.34, 5.2, 4.91], [10.33, 1.71, 6.74], [5.33, 8.71, 9.23], [3.02, 5.07, 8.0], [8.96, 10.13, 6.74], [3.39, 3.29, 3.36], [2.93, 9.58, 7.69], [5.5, 0.81, 1.27], [8.35, 9.73, 3.95], [5.69, 9.22, 5.01], [0.94, 7.7, 5.3], [0.71, 10.02, 6.92], [4.32, 1.46, 9.83], [7.75, 9.25, 9.88], [0.42, 3.07, 2.84], [5.58, 0.49, 3.51], [8.77, 6.67, 1.51], [6.48, 5.0, 5.8], [5.84, 0.78, 5.88], [1.97, 0.92, 9.42], [8.2, 1.59, 1.15], [8.62, 3.83, 6.4], [2.45, 6.0, 2.27], [0.23, 5.75, 1.34], [6.05, 4.75, 3.46], [2.52, 0.91, 6.5], [0.32, 2.27, 0.42], [2.88, 7.55, 3.96], [2.31, 1.81, 1.86], [0.76, 9.59, 9.96], [6.68, 1.32, 9.82], [4.48, 4.47, 9.73], [2.62, 1.18, 4.13], [7.28, 8.14, 7.7], [2.87, 10.13, 0.38], [3.15, 7.85, 9.25], [2.33, 8.27, 1.74], [10.48, 4.7, 8.93], [6.87, 6.95, 9.87], [9.17, 0.82, 9.47], [6.23, 5.19, 0.55], [5.64, 2.98, 0.61], [2.58, 3.06, 5.59], [8.55, 3.08, 9.81], [9.29, 6.95, 5.65], [4.66, 7.04, 0.2], [1.09, 6.49, 7.85], [3.09, 7.25, 7.01], [4.16, 9.66, 2.29], [10.27, 0.32, 4.73], [2.66, 3.02, 9.02], [6.49, 7.34, 1.62], [8.42, 1.55, 3.98]], "P": [[1.12, 2.8, 1.54], [7.23, 4.16, 6.89], [6.84, 8.33, 9.13], [10.22, 0.24, 6.29], [8.13, 1.65, 10.27], [10.53, 6.64, 4.86]], "Y": [[9.69, 9.22, 8.81], [9.86, 3.21, 4.71], [7.58, 8.38, 5.47], [8.45, 5.29, 9.92], [0.09, 2.5, 8.89], [6.8, 2.39, 2.68]]}}, "density": {"method": "The volume that VASP's r²SCAN+rVV10 gave after the learned potential's quench.", "known_error": "It was 4% from the measured density (root mean square) in 45 oxide glasses and dense films.", "g_per_cm3": 2.78}, "thermal_conductivity": {"method": "Calculated by the harmonic theory of Allen and Feldman, in r²SCAN+rVV10 without spin, by our plane-wave PAW DFT code. That relaxed the cell's atoms again at its volume, to 0.003 eV/Å, and found its force constants by perturbation theory, at 500 eV and Γ. They were interpolated to 4×4×4 wavevectors, with the long-ranged forces of the Born charges. A mode's diffusivity sums its couplings to the others by the heat flux, and we gave that sum's delta function a Gaussian's standard deviation of 1.8 meV, which is four spacings of the lower half of the modes. The modes have Bose–Einstein statistics, and the structure is frozen at every temperature. Anharmonicity, the long free paths of sound waves, any electrons' heat and a film's interfaces are left out.", "known_error": "It usually reads low, and it failed its check on films. For about 55 bulk oxide glasses at room temperature, it gave a median 0.8 of the measured value, and 0.65 to 1.1 for eight in ten. About a quarter of those were measured as diffusivities, which we multiplied by our own heat capacities. For 19 oxide and nitride films the median was 0.8 too, but that range was 0.5 to 1.6, and it predicted the changes between one laboratory's films no better than assuming none. In–Zn and In–Ga–Zn oxides read 0.45 to 0.75, and no oxide of Hf or Zr could be checked. Other temperatures are nearly unchecked, and the cold values can be much lower still, as Si₃N₄'s was at 100 K.", "at_300_k_w_per_m_k": 0.579, "along_x_y_and_z_at_300_k_w_per_m_k": [0.578, 0.651, 0.508], "by_temperature_w_per_m_k": {"100 K": 0.307, "150 K": 0.401, "200 K": 0.472, "250 K": 0.53, "300 K": 0.579, "400 K": 0.655, "500 K": 0.71, "600 K": 0.749}}, "dielectric_response": {"method": "Perturbation theory in r²SCAN+rVV10 by our DFT code, on a shifted 2×2×2 mesh, with the ions' part from the harmonic modes at Γ. One soft mode can dominate that part in a cell.", "known_error": "These weren't themselves checked against measurements. In 356 oxide cells both constants were a median 2% above those of a method in VASP, whose static constant erred by about 25% against measured oxides. That one was 1.6 to 1.8 times too high for five of nine films with much La or Zr, and only 0.4 to 0.6 of the four highest measured constants, those of Nb₂O₅, SrTa₂O₆, LaLuO₃ and a bismuth borate.", "electronic_dielectric_constant": 2.55, "static_dielectric_constant": 6.25, "mean_born_charges_e": {"B": 2.31, "O": -1.64, "P": 3.5, "Y": 3.67}}, "run_times": ["r²SCAN+rVV10 relaxation, perturbation theory with a field and Allen–Feldman sums in our DFT code (101 atoms): 446 s on 16 vCPUs (AMD EPYC)."]}